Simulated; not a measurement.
{"material": "amorphous SiO₂/largely crystalline HfO₂ with an oxide layer of P, at 10.9×10¹⁴ cations/cm²", "family": "thinner and thicker dipole layers between amorphous silica and largely crystalline hafnia", "design": {"dopant": "P", "codopant": null, "share": 50, "cations": 12}, "added_cations_1e14_per_cm2": {"P": 10.88}, "method": "Learned potentials made this structure. NEP89 quenched the two films, and PET-MAD relaxed them, and then, with every mass set to 25 u, melted the middle of the stack at 5000 K, held it at 3200 K for 4.5 ps, cooled it to 1400 K in 9 ps and then to 100 K, and relaxed it. r²SCAN at 500 eV (PAW, Γ point, dipole correction) then relaxed it for up to 12 steps, towards 0.12 eV/Å. Atoms tagged 0 stayed where the potentials put them, and those tagged 2 moved as one body. The undoped stacks' and crystalline oxides' values were calculated beforehand in the DFT code, with the same PAW files. A threshold shift is the vacuum step of a blank, which is the same stack with a layer of HfO₂, less this stack's. In trials with P alone, at eight cations a cell, no chain of bonds joined the silica to the hafnia in 3 of 16 cells. The shift of such a cell is that of two separate faces with the oxide between them, and not of a bonded gate stack. The blank's layer has as many cations as this one. What HSE06 adds to the blank is taken from a blank with eight. No cell was tested for whether bonds still join the silica to the hafnia.", "check_against_measurements": "At this dose the method failed its check. With La, Al and Y, mean shifts from the blank were 0.37 V off, where predicting no shift gives 0.29, though the three came out in the measured order. From the stack with no layer, which wasn't the check's zero, they were 0.20 V off. The measured values were interpolated or scaled from other doses, and the other elements and quantities are unchecked at this one. No measured shift was compared for P.", "limits": "There is no silicon channel, gate metal or fixed charge, and the layer was put at the interface by hand. The potentials have no explicit long-range electrostatics. PET-MAD's energies favour large dipoles more than r²SCAN's do, so it probably exaggerates differences between layers. The slab's free faces can set its gap. The melt's height is fixed by an assumed volume for each oxide, which the added thickness mostly repeats.", "note": "This is one small glass. Its step scatters from glass to glass by 0.6 to 1.2 V, depending on the layer, so only the mean of many is a prediction. A state's shares are as the DFT code divides it among the atoms, and another division would give other shares.", "zero_of_the_shifts": "The blank only adds HfO₂ to HfO₂, which should shift nothing, yet its vacuum step lies 0.41 ± 0.05 V from that of the stack with no layer, for an unknown cause. So the zero of these shifts is unsure by about that much, and those from the blank were mostly more negative than the measured ones.", "threshold_shift_of_all_cells_V": {"mean": -1.039, "standard_error": 0.156, "cells": 119, "mean_from_the_stack_with_no_layer": -0.634}, "r2SCAN": {"vacuum_step_hafnia_less_silica_eV": -1.662, "slab_gap_eV": 2.116, "highest_filled_state_shares": {"O": 0.96, "Si": 0.01, "Hf": 0.0, "P": 0.04}, "lowest_empty_state_shares": {"O": 0.39, "Si": 0.0, "Hf": 0.61, "P": 0.0}, "threshold_shift_V": -0.132, "largest_force_left_eV_per_angstrom": 0.876, "dopants": {"P": {"effective_coordination_number": 3.82, "oxygen_bond_angstrom": 1.532, "share_of_its_oxygens_on_Si": 0.15, "share_of_its_oxygens_on_Hf": 0.56}}, "Si_O_Si_bridges": 45, "oxygens_on_one_Si": 6, "O_O_bonds": 0}, "structure_from_the_learned_potentials": {"cell_angstrom": [10.5, 10.5, 33.0], "elements": "O O O O O O O O O O Si O O Si O Si O Si Si Si O O Si O Si Si O O O O O O O O O Si Si Si Si O O O O Si Si Si Si O O O O O O Si O Si Si Si O Si Si O O O Si O O O O O O O O O Hf O O Hf O O O O Hf Hf O Hf Hf O O O O O O O Hf Hf Hf O O O Hf O O O O Hf O O O O O Hf Hf O O O O Hf O O O Hf Hf O O Hf Hf O O O Hf O Hf O O Hf Hf O Hf O Hf O O O P O O O O O O O O P P O O O O P O O O P P O P O O O O O P O O O P O O P P P O O O O", "tags": "111111010110011001101100110001111110100000001100101011010100010101000000212212122222111121121111122112211112221212222211212122112222211111212211111111111111111111111111111111111111111111", "positions_angstrom": [[1.857, 5.304, 12.021], [3.79, 6.894, 12.845], [9.408, 9.714, 10.972], [1.234, 0.501, 10.348], [9.835, 5.11, 11.383], [3.144, 2.187, 14.045], [4.453, 9.65, 7.076], [8.921, 2.802, 13.576], [8.537, 1.467, 6.628], [8.443, 7.214, 10.809], [3.456, 5.501, 12.054], [7.376, 3.233, 5.315], [0.946, 4.693, 7.317], [3.868, 2.587, 12.671], [5.966, 0.005, 10.858], [6.876, 3.673, 9.238], [5.668, 2.308, 6.84], [5.861, 0.201, 12.472], [1.535, 2.089, 10.638], [7.638, 4.477, 6.356], [7.503, 4.736, 10.275], [6.966, 2.129, 9.732], [7.037, 1.801, 6.1], [3.736, 7.984, 9.135], [10.363, 2.058, 13.204], [10.383, 10.274, 9.823], [4.227, 7.091, 6.729], [0.634, 2.072, 6.908], [2.06, 8.692, 7.21], [8.766, 8.642, 13.14], [4.21, 4.171, 12.572], [3.911, 5.738, 10.505], [7.28, 0.284, 13.258], [0.41, 2.53, 11.755], [0.262, 7.478, 11.962], [10.15, 5.696, 7.34], [9.346, 8.254, 11.678], [1.544, 3.213, 7.646], [5.978, 0.838, 9.487], [6.539, 0.26, 5.723], [0.088, 8.867, 9.042], [5.784, 6.479, 8.705], [7.687, 3.846, 7.854], [4.573, 2.698, 7.966], [5.124, 7.793, 12.634], [4.754, 6.948, 9.862], [0.469, 8.68, 7.46], [9.09, 5.178, 6.215], [5.55, 7.664, 11.074], [5.279, 3.87, 8.88], [5.065, 9.365, 13.006], [10.352, 9.984, 6.684], [2.967, 2.237, 11.351], [8.688, 10.15, 13.722], [9.738, 0.863, 8.815], [0.411, 5.893, 12.296], [5.798, 6.813, 7.098], [8.803, 5.709, 10.286], [4.536, 1.378, 8.922], [9.944, 0.983, 7.214], [3.575, 8.362, 7.546], [6.234, 6.973, 13.519], [6.461, 5.6, 6.269], [9.207, 4.26, 15.551], [6.073, 9.755, 6.939], [5.16, 1.629, 12.656], [9.519, 5.755, 8.834], [6.605, 8.215, 6.787], [3.15, 3.108, 7.305], [6.627, 10.364, 8.355], [1.504, 2.949, 9.234], [10.481, 7.232, 6.943], [4.576, 1.296, 25.868], [1.419, 7.364, 22.735], [1.074, 8.017, 27.258], [1.071, 9.27, 25.674], [8.447, 5.601, 18.364], [6.323, 5.432, 26.157], [2.736, 5.102, 23.952], [1.076, 6.545, 25.87], [6.322, 4.057, 27.628], [8.07, 9.272, 25.675], [9.823, 5.434, 26.157], [4.576, 2.765, 27.259], [6.589, 8.233, 23.105], [1.017, 3.64, 23.605], [1.125, 0.651, 20.062], [9.869, 10.447, 24.105], [8.073, 6.548, 25.867], [9.733, 2.785, 23.419], [9.962, 5.263, 24.057], [1.077, 4.019, 25.678], [3.871, 8.38, 18.53], [6.309, 5.16, 24.032], [10.063, 6.498, 22.147], [0.995, 9.29, 23.415], [4.269, 3.874, 23.578], [2.825, 1.617, 27.685], [2.823, 4.058, 27.636], [0.591, 4.646, 21.731], [8.25, 4.093, 23.59], [9.819, 1.619, 27.685], [2.825, 6.869, 27.685], [6.089, 0.236, 23.894], [6.097, 7.408, 17.712], [5.71, 8.298, 19.414], [4.812, 7.332, 20.929], [6.323, 9.309, 27.633], [8.074, 1.3, 25.859], [4.574, 6.547, 25.866], [2.736, 2.637, 23.345], [9.821, 0.183, 26.158], [3.1, 6.453, 21.703], [6.322, 6.866, 27.684], [9.823, 6.868, 27.683], [4.58, 9.272, 25.672], [4.571, 4.02, 25.676], [2.823, 0.183, 26.157], [2.813, 9.992, 24.062], [9.974, 7.01, 20.333], [1.073, 1.295, 25.874], [4.564, 9.038, 23.59], [4.575, 8.017, 27.257], [7.581, 9.193, 19.605], [2.824, 9.31, 27.626], [8.073, 2.767, 27.254], [10.215, 6.627, 18.393], [8.156, 5.642, 22.297], [8.074, 4.024, 25.672], [6.328, 1.616, 27.682], [8.073, 8.017, 27.258], [9.822, 4.06, 27.629], [6.326, 0.18, 26.157], [4.173, 7.21, 23.3], [4.193, 9.809, 21.796], [6.199, 6.36, 22.219], [8.176, 9.493, 23.528], [9.512, 8.233, 22.991], [1.074, 2.768, 27.262], [9.7, 0.029, 19.688], [2.824, 5.43, 26.162], [9.818, 9.31, 27.63], [2.648, 4.753, 20.519], [4.703, 4.965, 22.004], [7.275, 5.198, 19.257], [6.618, 2.638, 23.338], [5.309, 10.382, 19.685], [3.214, 1.163, 20.388], [6.831, 3.455, 14.832], [8.327, 6.292, 14.407], [6.393, 5.939, 15.814], [1.58, 7.388, 17.982], [6.076, 4.992, 18.178], [5.507, 6.092, 17.161], [2.178, 2.958, 15.073], [0.066, 0.815, 17.042], [2.364, 2.443, 16.442], [7.73, 0.564, 22.187], [0.541, 4.853, 19.133], [2.412, 8.249, 18.908], [6.873, 6.47, 20.123], [8.976, 10.2, 15.333], [9.946, 0.508, 13.154], [9.607, 5.695, 15.074], [9.217, 0.661, 16.521], [2.304, 7.632, 20.319], [6.495, 1.25, 22.726], [4.092, 5.946, 16.906], [1.822, 9.669, 18.974], [8.509, 2.006, 16.034], [10.127, 6.435, 16.237], [7.15, 8.379, 15.414], [6.985, 7.044, 14.872], [1.049, 10.373, 21.813], [1.067, 2.7, 20.264], [5.344, 1.466, 21.693], [1.244, 4.21, 20.293], [9.478, 8.538, 18.109], [2.229, 4.418, 14.809], [8.783, 9.674, 18.822], [8.232, 3.12, 14.941], [4.436, 0.415, 20.776], [0.05, 5.607, 13.874], [0.77, 2.38, 14.473], [8.212, 0.145, 17.654], [7.381, 4.014, 20.124]]}, "structure_after_r2SCAN": {"cell_angstrom": [10.5, 10.5, 33.0], "elements": "O O O O O O O O O O Si O O Si O Si O Si Si Si O O Si O Si Si O O O O O O O O O Si Si Si Si O O O O Si Si Si Si O O O O O O Si O Si Si Si O Si Si O O O Si O O O O O O O O O Hf O O Hf O O O O Hf Hf O Hf Hf O O O O O O O Hf Hf Hf O O O Hf O O O O Hf O O O O O Hf Hf O O O O Hf O O O Hf Hf O O Hf Hf O O O Hf O Hf O O Hf Hf O Hf O Hf O O O P O O O O O O O O P P O O O O P O O O P P O P O O O O O P O O O P O O P P P O O O O", "tags": "111111010110011001101100110001111110100000001100101011010100010101000000212212122222111121121111122112211112221212222211212122112222211111212211111111111111111111111111111111111111111111", "positions_angstrom": [[1.736, 5.38, 11.916], [3.565, 6.985, 12.759], [9.272, 9.753, 10.882], [1.203, 0.485, 10.374], [9.744, 5.184, 11.374], [2.898, 2.279, 14.154], [4.453, 9.65, 7.076], [8.707, 2.946, 13.181], [8.537, 1.467, 6.628], [8.336, 7.26, 10.77], [3.332, 5.545, 12.019], [7.376, 3.233, 5.315], [0.946, 4.693, 7.317], [3.661, 2.654, 12.794], [5.879, 0.081, 10.897], [6.876, 3.673, 9.238], [5.668, 2.308, 6.84], [5.645, 0.281, 12.489], [1.474, 2.088, 10.625], [7.638, 4.477, 6.356], [7.46, 4.764, 10.261], [6.976, 2.126, 9.723], [7.037, 1.801, 6.1], [3.736, 7.984, 9.135], [10.146, 2.117, 13.036], [10.357, 10.269, 9.818], [4.227, 7.091, 6.729], [0.634, 2.072, 6.908], [2.06, 8.692, 7.21], [8.646, 8.734, 13.107], [4.003, 4.238, 12.663], [3.91, 5.72, 10.502], [7.035, 0.281, 13.327], [0.272, 2.564, 11.624], [0.166, 7.6, 11.863], [10.15, 5.696, 7.34], [9.218, 8.328, 11.632], [1.544, 3.213, 7.646], [5.978, 0.838, 9.487], [6.539, 0.26, 5.723], [0.088, 8.867, 9.042], [5.784, 6.479, 8.705], [7.687, 3.846, 7.854], [4.573, 2.698, 7.966], [4.887, 7.898, 12.614], [4.746, 6.944, 9.866], [0.469, 8.68, 7.46], [9.09, 5.178, 6.215], [5.474, 7.683, 11.117], [5.279, 3.87, 8.88], [4.774, 9.471, 12.936], [10.352, 9.984, 6.684], [2.846, 2.27, 11.428], [8.502, 10.241, 13.694], [9.738, 0.863, 8.815], [0.326, 6.021, 12.212], [5.798, 6.813, 7.098], [8.737, 5.759, 10.255], [4.536, 1.378, 8.922], [9.944, 0.983, 7.214], [3.575, 8.362, 7.546], [5.885, 7.191, 13.688], [6.461, 5.6, 6.269], [8.93, 4.348, 15.2], [6.073, 9.755, 6.939], [4.965, 1.698, 12.764], [9.519, 5.755, 8.834], [6.605, 8.215, 6.787], [3.15, 3.108, 7.305], [6.627, 10.364, 8.355], [1.504, 2.949, 9.234], [10.481, 7.232, 6.943], [3.797, 2.336, 25.235], [0.736, 8.508, 22.193], [0.295, 9.057, 26.624], [0.292, 10.311, 25.041], [7.895, 6.149, 18.398], [5.544, 6.473, 25.524], [1.966, 6.154, 23.284], [0.297, 7.586, 25.237], [5.543, 5.098, 26.994], [7.291, 10.313, 25.042], [9.044, 6.474, 25.524], [3.796, 3.806, 26.626], [5.808, 9.416, 22.594], [0.211, 4.598, 23.018], [0.396, 1.595, 19.157], [9.117, 11.572, 23.468], [7.294, 7.588, 25.234], [8.903, 3.819, 22.836], [9.248, 6.241, 23.443], [0.298, 5.06, 25.044], [3.155, 9.098, 17.835], [5.527, 6.171, 23.45], [9.405, 7.593, 21.758], [0.24, 10.488, 22.67], [3.512, 4.879, 22.959], [2.046, 2.658, 27.052], [2.044, 5.099, 27.003], [-0.193, 5.624, 21.193], [7.432, 5.157, 22.789], [9.04, 2.659, 27.052], [2.046, 7.909, 27.052], [5.223, 1.35, 23.214], [5.364, 7.728, 17.372], [4.931, 9.047, 18.813], [4.067, 8.395, 20.396], [5.544, 10.349, 27.0], [7.295, 2.341, 25.226], [3.795, 7.588, 25.233], [1.977, 3.648, 22.788], [9.042, 1.223, 25.525], [2.365, 7.408, 21.237], [5.543, 7.907, 27.051], [9.044, 7.909, 27.05], [3.8, 10.312, 25.039], [3.792, 5.061, 25.043], [2.044, 1.223, 25.524], [2.03, 11.124, 23.448], [9.384, 7.852, 19.904], [0.294, 2.336, 25.241], [3.761, 10.17, 22.954], [3.796, 9.057, 26.624], [6.804, 9.869, 19.287], [2.045, 10.35, 26.993], [7.294, 3.807, 26.62], [9.563, 7.365, 18.015], [7.427, 7.049, 22.041], [7.294, 5.065, 25.038], [5.549, 2.656, 27.049], [7.294, 9.058, 26.625], [9.043, 5.101, 26.996], [5.547, 1.221, 25.524], [3.474, 8.296, 22.748], [3.302, 10.869, 21.148], [5.43, 7.522, 21.837], [7.443, 10.634, 22.856], [8.8, 9.453, 22.222], [0.294, 3.809, 26.628], [8.934, 0.718, 19.379], [2.045, 6.471, 25.529], [9.039, 10.35, 26.997], [1.981, 5.528, 20.236], [4.001, 6.057, 21.469], [6.714, 5.927, 19.318], [5.681, 3.717, 22.661], [4.559, 11.157, 19.046], [2.495, 2.115, 19.498], [6.58, 3.961, 14.088], [8.041, 6.382, 14.174], [6.318, 6.049, 15.902], [0.814, 8.226, 17.335], [5.593, 5.391, 18.295], [5.105, 6.26, 16.999], [1.789, 2.991, 15.124], [-0.757, 1.754, 17.096], [1.865, 2.418, 16.48], [6.946, 1.724, 21.573], [0.081, 5.708, 18.62], [1.7, 9.024, 18.27], [6.144, 7.279, 19.837], [8.869, 10.553, 15.297], [9.671, 0.587, 12.978], [9.33, 5.816, 14.853], [8.607, 1.196, 16.306], [1.602, 8.346, 19.651], [5.638, 2.328, 22.036], [3.807, 5.843, 16.509], [1.148, 10.444, 18.394], [7.786, 2.258, 15.469], [9.634, 6.564, 16.077], [7.225, 8.425, 15.464], [6.828, 7.15, 14.888], [0.418, 11.425, 21.018], [0.289, 3.577, 19.843], [4.571, 2.441, 20.907], [0.578, 5.069, 19.878], [8.728, 9.224, 17.795], [1.759, 4.431, 14.816], [8.037, 10.335, 18.549], [7.876, 3.414, 14.394], [3.651, 1.343, 20.026], [-0.109, 5.875, 13.786], [0.455, 2.326, 14.378], [7.467, 0.725, 17.296], [6.899, 4.994, 20.52]]}, "run_times": ["melt and quench of 2 cells with the learned potential PET-MAD, 64 runs (186 atoms): 3,452 to 8,199 s each on 4 vCPUs (AMD EPYC, Intel Xeon).", "r²SCAN relaxation, 126 runs (186 atoms): 158 to 898 s each on 16 vCPUs (AMD EPYC, Intel Xeon).", "HSE06 single point, 4 runs (186 atoms): 742 to 1,096 s each on 16 vCPUs (AMD EPYC)."]}